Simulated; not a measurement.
{"formula": "C20H14ClNO2", "space_group": "P-1", "property": "refractive index and optical absorption", "method": {"name": "r²SCAN+rVV10 by independent particles, moved to HSE06's gap, without excitons, local fields, phonons or spin–orbit coupling", "program": "dft", "known_error": "In our tests on three crystals of molecules or rare-gas atoms the refractive index was 6 to 9% too high, partly because their relaxed cells are denser than the measured ones."}, "notes": ["Local fields, which are strong in a molecule or a molecular ion, would lower the index most along its bonds, and can halve the birefringence, though they hardly changed a carbonate's.", "The onsets rest on HSE06's gap, which is too narrow in such crystals, and leave out excitons, which lower a real edge and so take back much of that error, or reverse it. In our two tests, that gap lay 0.3 and 0.4 eV above the measured edge of absorption.", "Coordinates of k are in the reciprocal axes of the conventional cell.", "The remaining notes are on the crystal's structure and ground state.", "In a crystal of molecules, the gap in r²SCAN+rVV10 was typically 35 to 45% narrower than by G₀W₀ in our tests."], "structure": {"cell": {"a": 7.216, "b": 10.661, "c": 10.425, "alpha": 74.58, "beta": 92.82, "gamma": 83.12}, "sites": [["C", "2i", 0.0252, 0.1196, 0.3376], ["C", "2i", 0.1133, -0.0077, 0.3524], ["C", "2i", 0.132, 0.221, 0.3283], ["C", "2i", 0.1618, 0.331, 0.9764], ["C", "2i", 0.1848, 0.4146, 0.8539], ["C", "2i", 0.1815, 0.1955, 0.9922], ["C", "2i", 0.223, 0.6341, 0.35], ["C", "2i", 0.2222, 0.3656, 0.7439], ["C", "2i", 0.236, 0.7099, 0.2212], ["C", "2i", 0.2201, 0.144, 0.8862], ["C", "2i", 0.2415, 0.4548, 0.6169], ["C", "2i", 0.2374, 0.2282, 0.7609], ["C", "2i", 0.2826, 0.4984, 0.3869], ["C", "2i", 0.3077, 0.9665, 0.3571], ["C", "2i", 0.3079, 0.6504, 0.1273], ["C", "2i", 0.3276, 0.1954, 0.3343], ["C", "2i", 0.3587, 0.4414, 0.291], ["C", "2i", 0.3714, 0.5169, 0.1617], ["C", "2i", 0.4147, 0.0675, 0.3479], ["C", "2i", 0.4461, 0.2998, 0.3274], ["H", "2i", 0.0277, 0.9139, 0.3611], ["H", "2i", 0.0644, 0.3202, 0.3174], ["H", "2i", 0.1258, 0.8604, 0.6649], ["H", "2i", 0.1294, 0.3697, 0.06], ["H", "2i", 0.162, 0.6808, 0.4216], ["H", "2i", 0.1749, 0.5199, 0.8403], ["H", "2i", 0.1656, 0.1298, 0.0889], ["H", "2i", 0.1868, 0.8142, 0.1921], ["H", "2i", 0.236, 0.5585, 0.6139], ["H", "2i", 0.235, 0.039, 0.8977], ["H", "2i", 0.2732, 0.2547, 0.5779], ["H", "2i", 0.3769, 0.8678, 0.3688], ["H", "2i", 0.4304, 0.4709, 0.0893], ["H", "2i", 0.4342, 0.9518, 0.6483], ["O", "2i", 0.2651, 0.1777, 0.6576], ["O", "2i", 0.3828, 0.7241, 0.6546], ["N", "2i", 0.2693, 0.4131, 0.5125], ["Cl", "2i", 0.317, 0.7432, 0.9643]], "relaxed_in": "r²SCAN+rVV10", "starting_structure": "a measured one from the Crystallography Open Database"}, "values": {"refractive_index_at_long_wavelengths": 1.91, "electronic_permittivity": 3.64, "refractive_index_at_589_nm": 2.03, "refractive_index_at_589_nm_by_polarisation": {"at 17° from a": 1.74, "at 23° from b": 1.97, "at 38° from c": 2.34}, "birefringence_at_long_wavelengths": 0.42, "birefringence_at_589_nm": 0.593, "abbe_number": 7.6, "onset_of_direct_absorption_at_1_per_μm_eV": 3.06, "onset_above_band_gap_eV": 0.07, "onset_of_direct_absorption_at_10_per_μm_eV": 3.21, "direct_absorption_at_589_nm_per_μm": 0, "efficiency_of_an_ideal_solar_cell_0.5_μm_thick_by_direct_absorption_percent": 3.9}, "ground_state": {"method": "r²SCAN+rVV10", "program": "dft", "energy_above_hull_meV_per_atom": 250, "magnetic_order": "none"}, "notes_on_the_results": {"notes": ["Every transition is moved up by 0.65 eV, which makes the least direct gap 2.99 eV, as in HSE06. That is also its band gap.", "The transition across r²SCAN+rVV10's least direct gap, at the zone-boundary point k = (0.5, 0.5, 0), is forbidden or nearly so: its Kane energy 2|p|²/m is under 0.01 eV. The first transition at that point whose mean Kane energy is 1 eV or more lies 0.28 eV higher.", "Some polarisation reaches 1 per μm at 3.04 eV, and at 3.37 eV all of them do, a spread of 0.33 eV. The first polarisation lies at 35° from c and the last at 29° from a, 80° apart.", "Up to 10 eV, the mean ε₂, smoothed by 0.1 eV, has 5 peaks, of which the lowest in energy and the most prominent are 5.6 at 3.4 eV, 2.9 at 3.9 eV, 2.9 at 4.5 eV and 3.4 at 6.2 eV.", "Sunlight (AM1.5G) offers 1.9 mA/cm² above the band gap of 2.99 eV, of which a film 500 nm thick on a mirror, with no reflection at its front, absorbs 1.6. With only the radiative loss of a perfect absorber with that gap, a film's efficiency would be 3.9%.", "The remaining notes are on the crystal's structure and ground state.", "Its volume ends 7% smaller than in the measured structure from which it began. The calculation leaves out thermal and zero-point expansion."]}, "run_times": {"this_property": ["HSE06 single point with band energies (76 atoms, 12 k-points, bands at 6 k-points): 60 s on 32 vCPUs (Intel Xeon).", "r²SCAN+rVV10 single point with independent-particle optics (76 atoms, 24 k-points, 302 bands, k·p interpolation between the k-points): 35 s on 16 vCPUs (AMD EPYC).", "r²SCAN+rVV10 single point with independent-particle optics (76 atoms, 24 k-points, 1 k-point for the optics, 99 empty bands): 33 s on 16 vCPUs (AMD EPYC).", "Together these used 50 vCPU-minutes."]}}